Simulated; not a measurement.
{"formula": "Cs2Sb4S7", "space_group": "P2_1/c", "property": "band gap", "method": {"name": "HSE06, without phonons or spin–orbit coupling, but for the values that name the coupling", "program": "dft", "known_error": "In our tests on 150 semiconductors to which it gave 1 to 4 eV, HSE06 missed the measured gap by 0.3 eV on average, and was up to about 1 eV too narrow in ionic ones."}, "notes": ["HSE06's band edges were sought on its k-mesh, at points where the ground state's bands lie at or near their edges, and where its own levels pointed to a narrower gap. So a place that symmetry doesn't fix is usually taken from those bands, and is only rough.", "The change that spin–orbit coupling makes to the gap is from HSE06 made self-consistent with it.", "Coordinates of k are in the reciprocal axes of the conventional cell."], "caution": "The crystal's structure or ground state is in some doubt; see the notes after the results.", "values": {"band_gap_eV": 2.27, "gap_type": "indirect, but nearly direct", "valence_top_at": "near k = (0.22, 0, 0)", "conduction_bottom_at": "Γ", "least_direct_gap_eV": 2.28, "least_direct_gap_at": "Γ", "band_gap_with_spin_orbit_eV": 2.25, "least_direct_gap_with_spin_orbit_eV": 2.26}, "structure": {"cell": {"a": 11.082, "b": 12.292, "c": 11.681, "beta": 99.72}, "sites": [["Cs", "4e", 0.0242, 0.0715, 0.1676], ["Cs", "4e", 0.4584, 0.5471, 0.8093], ["Sb", "4e", 0.1438, 0.1475, 0.5906], ["Sb", "4e", 0.1967, 0.6427, 0.0493], ["Sb", "4e", 0.2976, 0.1395, 0.9483], ["Sb", "4e", 0.3662, 0.6598, 0.4201], ["S", "4e", 0.0932, 0.2037, 0.8953], ["S", "4e", 0.1999, 0.0286, 0.4382], ["S", "4e", 0.2008, 0.7264, 0.8325], ["S", "4e", 0.241, 0.504, 0.2268], ["S", "4e", 0.2626, 0.538, 0.5415], ["S", "4e", 0.3241, 0.2341, 0.1436], ["S", "4e", 0.4127, 0.705, 0.0843]], "relaxed_in": "r²SCAN+rVV10", "starting_structure": "a calculated one from the Materials Project"}, "ground_state": {"method": "r²SCAN+rVV10", "program": "dft", "energy_above_hull_meV_per_atom": 0, "band_gap_eV": 1.8, "band_gap_with_spin_orbit_eV": 1.77, "magnetic_order": "none"}, "notes_on_the_results": {"notes": ["At their nearest, the two edges' k-points lie 0.13 Å⁻¹ apart.", "The remaining notes are on the crystal's structure and ground state.", "Learned potentials relaxed some other structures of this formula and put them higher, and DFT didn't calculate them, so one may still be lower."]}, "run_times": {"this_property": ["HSE06 single point with band energies, 2 runs (52 atoms, 4 k-points): 77 s (bands at 1 k-point) and 89 s (bands at 7 k-points) on 32 vCPUs (Intel Xeon).", "HSE06+SOC single point with band energies (52 atoms, 4 k-points, bands at 1 k-point): 6.2 min on 32 vCPUs (Intel Xeon).", "Together these used 4.8 vCPU-hours."]}}